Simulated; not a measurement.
{"formula": "HfCo2Si2", "space_group": "I4/mmm", "property": "phonon-limited electrical resistivity", "method": {"name": "Harmonic phonons and their coupling to the electrons by linear response in PBEsol, with spin–orbit coupling, and then the Boltzmann equation, whose result our own script scales to the converged plasma energy", "program": "dft", "known_error": "In our tests on 16 heavy metals it gave 0.6 to 1.3 times the measured resistivities, and typically 0.85 times."}, "notes": ["The mesh of phonons stands for a supercell 11 Å wide. The electrons' smearing of 0.4 eV, with which the phonons were calculated, can hide a weak charge-density wave. For the sums over the Fermi surface, the phonons and their coupling were interpolated onto a much denser mesh.", "The resistivity that is given without an axis is the inverse of the conductivity's mean over directions, the mean free path is a mean too, and the plasma energy a root mean square.", "In our tests on 19 superconductors, which were without spin–orbit coupling, λ in PBEsol missed the value inferred from experiment by a factor of 1.4 on average.", "It's in PBEsol since we don't run r²SCAN's linear response with spin–orbit coupling."], "caution": "Some of these results are doubtful; see the notes after them.", "values": {"resistivity_300K_microohm_cm": 13, "resistivity_by_axis_300K_microohm_cm": {"a": 19, "c": 7.9}, "resistivity_rise_300K_percent_per_K": 0.39, "resistivity_77K_microohm_cm": 1.8, "resistivity_of_8nm_wire_along_best_of_three_axes_300K_microohm_cm": 16, "current_weighted_mean_free_path_300K_nm": 10, "drude_lifetime_300K_fs": 19, "electronic_thermal_conductivity_by_wiedemann_franz_300K_W_per_m_K": 56, "plasma_energy_eV": 4.4, "plasma_energy_by_axis_eV": {"a": 3.7, "c": 5.6}, "root_mean_square_fermi_speed_1e6_m_per_s": 0.47, "states_of_both_spins_at_fermi_level_per_eV_per_atom": 0.44, "electron_phonon_coupling_lambda": 0.22, "transport_electron_phonon_coupling": 0.23, "phonon_energy_below_which_half_of_the_transport_coupling_lies_meV": 18, "phonon_energy_below_which_half_of_the_resistivity_at_77K_lies_meV": 14}, "structure": {"cell": {"a": 3.7, "c": 9.545}, "sites": [["Hf", "2a", 0, 0, 0], ["Co", "4d", 0, 0.5, 0.25], ["Si", "4e", 0, 0, 0.3782]], "relaxed_in": "r²SCAN", "starting_structure": "a calculated one from the Materials Project"}, "ground_state": {"method": "r²SCAN", "program": "dft", "energy_above_hull_meV_per_atom": 0, "magnetic_order": "none"}, "notes_on_the_results": {"notes": ["The values aren't for the structure given, but for the one to which it relaxes again in PBEsol without spin–orbit coupling, where its volume is 0.7% smaller.", "In μΩ cm, the resistivity is 1207 times the transport coupling, λ_tr, over the square of the plasma energy in eV, times 0.92 for how fully 300 K excites the phonons, and times 0.98 for the rest: the current favours the states that scatter least, and the bands change within kT of the Fermi level. The rise with temperature and the value at 77 K are by Ziman's formula, which at 77 K lay 10 to 80% above the full Boltzmann equation in our tests.", "The wire is a square one along c, the best of three directions at right angles, whose walls scatter every electron diffusely. Wires in other directions may differ: in our two tests on cubic metals, they gave up to 7% more in NiAl, and about twice as much in ReO₃.", "The mean free path isn't scaled to the converged plasma energy, and its convergence with the mesh for the Fermi surface wasn't checked. With an eighth of the points on the mesh for the Fermi surface, the resistivity comes out 2% lower, and changes by up to 2% along single directions, and the wire's differs by 1%. The full mesh's density of states is within 3% of the converged one. The phonons' own mesh wasn't refined. The phonons were calculated directly at none of the wavevectors that would double the primitive cell, so an instability there could be missed."]}, "run_times": {"this_property": ["PBEsol single point, 2 runs (5 atoms): 4 s (147 k-points) and 9 s (1,600 k-points) on 4 vCPUs (Intel Xeon).", "PBEsol relaxation (5 atoms, 576 k-points, 6 steps): 17 s on 4 vCPUs (Intel Xeon).", "PBEsol+SOC DFPT electron–phonon coupling with its ground state, Boltzmann resistivity and Eliashberg equations (5 atoms, 9×9×9 k-mesh, 3×3×3 q-mesh, 22×22×22 fine k- and q-mesh): 45 min on 60 vCPUs (AMD EPYC).", "Together these used 45 vCPU-hours."]}}